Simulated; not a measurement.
{"formula": "CdGaAsS", "space_group": "R3m", "property": "point defect", "of": {"defect": "Cd vacancy"}, "method": {"name": "DD-RSH-CAM supercell at one k-point, with the atoms held where r²SCAN left them after a search in PBEsol, and corrected for its size", "program": "VASP 6.6.1, with our DFT code for the band gap and the permittivities, and pydefect 0.10.1 for the correction"}, "notes": ["Charges from +2 to −2 were calculated, in a supercell of 48 atoms whose images lie 10.8 Å apart. There, at one mean-value k-point, away from Γ, VASP relaxed 23 defect structures with PBEsol, and then, with r²SCAN, the best at each charge that the defect held. A relaxation stops, often at its first step in the second functional, once it is predicted to gain under 4 meV more in the first or 8 meV in the second, and that gain is counted. One that runs out of steps may have up to 50 meV left. The size correction (after Kumagai and Oba) uses a static permittivity of 11.3 to 11.7 by axis.", "VASP then ran DD-RSH-CAM on four of the defect's structures and on the perfect cell, with the atoms held. Those are the states that were stable in r²SCAN or might become so, and the hybrid hasn't tested any other charge. The valence-band top is the perfect cell's highest level, moved by r²SCAN's step from its k-point to the true top, and the gap of 1.6 eV is DD-RSH-CAM's by our DFT code. DD-RSH-CAM's share of exact exchange falls from 100% at short range to 12% at long range, which is the inverse of the crystal's electronic permittivity, and is half way between at 0.4 Å.", "At a charge of 0 or above, the vacancy's holes can bond the anions around it in many ways. So further starting structures brought those anions together, or moved one towards the empty site. The most promising new structures, if any, were also relaxed in r²SCAN, and count where it finds them clearly lower. A still lower one isn't ruled out.", "Only the nearest neighbours are listed, so longer bonds may be left out."], "caution": "Some of these results are doubtful; see the notes after them.", "values": {"host_band_gap_eV": 1.63, "stable_charges": null, "transition_levels": [{"charges": "+2/0", "above_valence_band_eV": null, "below_conduction_band_eV": null}, {"charges": "0/-1", "above_valence_band_eV": null, "below_conduction_band_eV": null}, {"charges": "-1/-2", "above_valence_band_eV": 0.87, "below_conduction_band_eV": 0.76}]}, "structure": {"cell": {"a": 4.05, "c": 20.212}, "sites": [["Cd", "3a", 0, 0, 0], ["Ga", "3a", 0, 0, 0.4996], ["As", "3a", 0, 0, 0.8709], ["S", "3a", 0, 0, 0.3844]], "relaxed_in": "r²SCAN", "starting_structure": "a calculated one, made by putting other elements into a structure from the Materials Project or the Crystallography Open Database and relaxing it with the learned potential PET-OMat"}, "ground_state": {"method": "r²SCAN", "program": "our DFT code", "energy_above_hull_meV_per_atom": 12, "magnetic_order": "none"}, "notes_on_the_results": {"notes": ["As the Fermi level rises through the gap, the defect's charge seems to go from +2 to 0, then −1, then −2. (+2/0) isn't settled: at a charge of 0, a further hole may well be held like the one before it, but this method can't show by how much. The charge of +2 may not be stable at all, since the state at a charge of 0 may lie lower. (0/−1) isn't settled: at a charge of 0, a further hole may well be held like the one before it, but this method can't show by how much. (−1/−2) lies 0.87 eV above the valence-band top and 0.76 eV below the conduction-band bottom.", "Counting from the valence-band top, the study from r²SCAN's energies, in HSE06's gap of 1.4 eV, has (0/−1) not settled; (−1/−2) at 0.86 eV. That puts (−1/−2) 0.53 eV below HSE06's conduction-band bottom. That study's energy at a charge of −1 isn't plain r²SCAN's, whose self-interaction tends to spread a carrier. The trapped hole's energy is taken from its orbital, as calculated in the same structure without that carrier.", "At a charge of −2, its 3 nearest S (at first 2.56 Å away) move about 0.2 Å inwards, and its nearest As (at first 2.61 Å away) moves about 0.25 Å inwards. At a charge of −1, with one unpaired electron and 75% of the atoms' spin on one As, its 3 nearest S (at first 2.56 Å away) move about 0.2 Å inwards, and its nearest As (at first 2.61 Å away) moves about 0.2 Å outwards. At a charge of +2, one S atom nearby moves 2.3 Å, into the empty site, and then has 1 S at 2.12 Å and 1 As at 2.35 Å.", "With self-interaction taken out, the study in r²SCAN traps a hole 0.86 eV from the valence-band top, at a charge of −1. Methods can differ by half an eV or more on such a carrier, even on one structure.", "These further numbers aren't settled. By DD-RSH-CAM's own states, at +2, −1 and −2, (+2/−1) lies 0.03 eV above the valence-band top.", "The study in r²SCAN has these doubts, which the hybrid hasn't tested. With the Fermi level at the valence-band top, Ga on Cd's site and a distant vacancy of Ga together cost 1.0 eV less, so there this vacancy may turn into such a pair.", "The remaining notes are on the crystal's structure and ground state.", "At its size, the gap in r²SCAN is typically 20 to 40% too narrow, by our tests, and can be under half the real one."], "on_the_method": {"known_error": "This sort of defect wasn't checked systematically, but donors' levels deeper than 0.1 eV were 0.4 eV from measured ones on average, and anion vacancies' 0.2 eV."}}, "run_times": {"this_property": ["Our DFT code, r²SCAN DFPT permittivity and Born charges with their ground state (4 atoms, 256 k-points, further k-points of its own for the field's response): 67 s on 4 vCPUs (AMD EPYC).", "Our DFT code, RPA@r²SCAN dielectric matrix at one q-point with its ground state (4 atoms, 4 k-points, 859 empty bands, 150 eV screening cutoff): 10 s on 4 vCPUs (Intel Xeon).", "Our DFT code, DD-RSH-CAM single point (4 atoms, 196 k-points): 17 s on 16 vCPUs (AMD EPYC).", "Our DFT code, DD-RSH-CAM's screened stand-in single point with band energies (4 atoms, 196 k-points, bands at 2 k-points): 31 s on 16 vCPUs (Intel Xeon).", "Our DFT code, r²SCAN single point (4 atoms, 108 k-points): 4 s on 4 vCPUs (AMD EPYC 9R45).", "Our DFT code, HSE06 single point with band energies (4 atoms, 196 k-points, bands at 2 k-points): 58 s on 16 vCPUs (Intel Xeon).", "Our DFT code, r²SCAN single point with band energies (4 atoms, 196 k-points, bands at 4 k-points): 4 s on 4 vCPUs (AMD EPYC).", "Our DFT code, r²SCAN DFPT Γ-point phonons, permittivity and Born charges with their ground state (4 atoms, 256 k-points, further k-points of its own for the field's response): 25 s on 16 vCPUs (AMD EPYC).", "pydefect, finite-size charge corrections, 31 runs: 1 to 4 s each on 4 vCPUs (AMD EPYC), summing to 68 s.", "Its runs, timed or not, include those on the perfect crystal, and the semilocal search for the defect's structures."]}}